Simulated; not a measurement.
{"property": "capture of carriers at a defect's level", "host": "monoclinic HfO₂", "formula": "HfO2", "space_group": "P2_1/c", "defect": "Au on a site of Hf", "symbol": "Au_Hf", "level": "(+2/+1)", "series": ["Capture at the levels of Au_Hf in monoclinic HfO₂", "Capture at the (+2/+1) level of Au_Hf in monoclinic HfO₂, alone and with a neighbouring defect", "Capture at the (+2/+1) level of defects on a site of Hf in monoclinic HfO₂", "Capture at the (+2/+1) level of Au on a cation's site, in several hosts"], "method": "Every value is calculated by DFT, and not measured, in our plane-wave PAW DFT code. Each is under its method's name: the screened hybrid HSE06; DD-r²SCAN, which is r²SCAN with a share of 1/ε∞ = 0.22 of unscreened exact exchange; the middle-range hybrid HISS; or plain r²SCAN, whose gap is too narrow. The cell has 144 sites, on r²SCAN's lattice, with one mean-value k-point and smooth cutoffs centred on 510 eV (HSE06 and HISS) and 540 eV (DD-r²SCAN and r²SCAN). Each charge's start came from a search of many sites, shapes and spins in r²SCAN and HSE06. HSE06 relaxed those starts. To find two states that a downhill path joins, one charge's structure is then given the other charge and relaxed. Each method relaxed both states at those spins, and followed each along the line through the minima, with closed shells kept unpolarised. Lower electronic states were searched for at both minima's structures, and not at the other points. The points take a looser SCF tolerance than the default, which moved a test's energy by under 0.2 meV. Where the carrier leaves its orbital on the defect, the difference of the two curves is extended as a straight line. Levels have Kumagai and Oba's correction (Phys. Rev. B 89, 195205), and count from that method's own band edges. The ions beyond the cell are added, as a second vibration that a point charge displaces, to the relaxation energies, Huang–Rhys factors, light, barriers and cross-sections. Cross-sections follow Alkauskas, Yan and Van de Walle (Phys. Rev. B 90, 075202), on each method's anharmonic curves. All take HSE06's electron–phonon coupling with the bands within 26 meV of the edge, uncorrected for the cell's charge, and a point charge's Sommerfeld factor at HSE06's harmonic mean mass. That analysis is by our own code. There is no spin–orbit coupling, dispersion term, vibrational entropy or narrowing of the gap by vibrations.", "lab_check": {"result": "This kind missed most of the marks that were set before it was compared with measurements. Only its levels passed. The figures are HSE06's, mostly for Si, Ge and GaN, and no gate oxide or silicon nitride was checked.", "levels": "Passed in HSE06 and DD-r²SCAN, and missed in the other two. 55 of 57 were found, and missed by 0.13 eV on average (10% of the gap), and by up to 0.67. DD-r²SCAN's missed by 0.13, HISS's by 0.18 and r²SCAN's by 0.28. Differences within a host missed by 0.14 eV, which is 90% of their mean size, though those over 0.2 eV had the right sign in 93% of pairs. The only three in oxides (Ga₂O₃ and ZnO) were all about 0.4 eV too shallow (34 to 71% of their depth). HSE06's gaps of GaN and AlN are 8% too narrow, and the other hybrids' 5 to 16% too wide. Oxides' gaps may be further off.", "relaxation_energies": "Missed. 20 were too large by 0.17 eV on average (53% of the measured mean), as an offset and not a factor, and the other hybrids' were larger still. In GaN about 0.07 eV of that comes from how the measured ones are defined. Changes within a host were good to 28%, and those over 0.1 eV had the right sign in 96% of pairs. Ten phonon energies were 37% too low, largely as they leave out the ions beyond the cell.", "light": "Missed. All 16 energies were too low, by 0.45 eV on average (17%; DD-r²SCAN's missed by 12% and HISS's by 11%) and by up to 1.3 in ZnO, though changes over 0.2 eV within a host all had the right sign. Ten widths in GaN were within 11% on average, but their order was unreliable.", "cross_sections": "Missed badly. 30 of 44 got a value. The 16 that release under three times their relaxation energy were off by a median factor of 10, and by up to 10⁵. The other 14 were off by a median factor of about 6,000, and by up to 10¹⁰ or more, nearly all too low, as were all 7 at attractive centres.", "barriers": "Missed. The cross-sections' own had a value for only 11, which missed by 0.02 eV on average, or as much as their size. Of the 16 classical barriers on the curves, 8 were under 0.1 eV, and the rest were 0.12 to 2.3 eV. So a high barrier or a small cross-section here doesn't show that the real capture is slow."}, "known_error": "A random sample, of 69 levels of 25 defects, was repeated in HSE06 in a cell about twice as large, at one k-point. In gaps over 2 eV the levels moved by 0.3% of the gap on average, the relaxation energies by 1.5% of their mean and the barriers by 5% of theirs. In narrower gaps those were 1.3%, 7% and 27%, the last mostly in a few cases. Cross-sections typically moved under twofold, but at worst by over 10⁵ (in Ge). By the later, fuller set of those repeats, about one in nine distances between the minima, and one in seven Huang–Rhys factors, moved by 10% or more. Searching 26 crossings in all coordinates changed their barriers by about 20% of their mean, and lowered 5 by over 0.1 eV. In a small cell, VASP's HSE06 repeated 172 sums of the two relaxation energies to 0.3% of their mean in the wider gaps, and to 0.5% in the narrower. In one more it ended in another electronic state, and was 55% higher. A barrier that rests on an extended curve is rough. Searching 47 defects again, with three times the random moves, found a state that was over 0.1 eV lower at 5 of their 154 stable charges (3%), all in oxides.", "definitions": "Q is the mass-weighted distance along the straight line from the higher charge's minimum (x = 0) to the lower's (x = 1). A charge's relaxation energy is its energy at the other's structure above its own minimum. Its phonon energy is from the cell's curvature along Q about that minimum, and its Huang–Rhys factor counts the phonons in its relaxation. A barrier on the curves is the least classical energy at which the two states meet, with the carrier at its band's edge. Tunnelling or a crossing off the line can make a real activation energy far lower, and a repulsive centre's field adds to it. Marcus's is (released − λ)²/4λ, for the mean relaxation energy λ, where the two are within twofold. A capture is inverted if it releases more than the final charge's relaxation energy. Light's energies are vertical ones, between the level and that band's edge. They're given where they lie in the gap and both charges keep the carrier on the defect, and don't show that it glows. A width is at half height, for a Gaussian. It takes one vibration along the line for all those in the cell, and so is narrower than they would give wherever soft and stiff ones both take part. A cross-section is for direct capture by many phonons alone, into one final structure, and is the coefficient over √(3kT/m), with the density-of-states mass. It leaves out capture through excited or hydrogen-like states, other vibrations, Auger capture and light, so a real one can be far larger. The carrier is taken to be in its band, though many oxides trap holes by themselves. A host's atom between the sites, with an empty site beside it, has sometimes just swung aside by about 1 Å, with its bonds whole. A small v is a vacancy.", "notes_with_values_in_HSE06_unless_they_name_another_method": ["In this host HSE06 traps a hole with no defect, about 0.11 eV from its band's edge. So a defect binds one only by as much as its level is deeper than that.", "Some of these results are doubtful; see the notes after them."], "band_gap_eV": {"HSE06": 5.72, "DD-r²SCAN": 6.58, "HISS": 6.58, "r²SCAN": 4.59}, "level_above_valence_band_eV": {"HSE06": 0.26, "DD-r²SCAN": 0.74, "HISS": 0.75}, "distance_between_the_minima_u½Å": {"HSE06": 2.99, "DD-r²SCAN": 3.14, "HISS": 3.25}, "longest_move_of_an_atom_Å": {"HSE06": 0.14, "DD-r²SCAN": 0.13, "HISS": 0.14}, "part_of_each_relaxation_energy_from_ions_beyond_the_cell_eV": 0.28, "states": [{"charge": 2, "net_spin_μB": 1, "structure_in_HSE06": "One Au lies on a 7-fold site of Hf, with 6 O at 1.95 to 2.06 Å.", "relaxation_is_a_rough_one_from_an_extended_curve_in": "HSE06 and DD-r²SCAN", "relaxation_energy_eV": {"HSE06": 0.96, "DD-r²SCAN": 1.13, "HISS": 1.24}, "phonon_energy_meV": {"HSE06": 27, "DD-r²SCAN": 27, "HISS": 28}, "Huang_Rhys_factor": {"HSE06": 29.0, "DD-r²SCAN": 35.0, "HISS": 38.0}}, {"charge": 1, "net_spin_μB": 0, "structure_in_HSE06": "One Au lies on a 7-fold site of Hf, with 6 O at 1.95 to 2.08 Å.", "relaxation_energy_eV": {"HSE06": 1.18, "DD-r²SCAN": 1.26, "HISS": 1.34}, "phonon_energy_meV": {"HSE06": 30, "DD-r²SCAN": 30, "HISS": 30}, "Huang_Rhys_factor": {"HSE06": 34.0, "DD-r²SCAN": 36.0, "HISS": 39.0}}], "electron_capture": {"reaction": "Au_Hf(+2) + e⁻ → Au_Hf(+1)", "centre": "attractive", "energy_released_eV": {"HSE06": 5.46, "DD-r²SCAN": 5.84, "HISS": 5.82}, "barrier_on_the_curves_eV": {"HSE06": "over 2.5", "DD-r²SCAN": "over 2.5", "HISS": "over 2.5"}, "Marcus's_barrier_eV": {"HSE06": "over 2.5", "DD-r²SCAN": "over 2.5", "HISS": "over 2.5"}, "emitted_light_eV": {"HSE06": 4.28, "DD-r²SCAN": 4.58, "HISS": 4.48}, "its_width_at_0_K_eV": {"HSE06": 0.53, "DD-r²SCAN": 0.53, "HISS": 0.54}, "doubts_on_the_cross_section": "In HSE06 the capture releases over three times its relaxation energy, where one vibration gives far too little, and other routes usually take over. The coupling along the line is very weak, as it is where symmetry forbids it, so other vibrations, or a band just past the edge, may carry the capture. An attractive centre often captures much faster through its hydrogen-like states.", "direct_multiphonon_cross_section_at_300_K_cm²": {"HSE06": "under 1e-24", "DD-r²SCAN": "under 1e-24", "HISS": "under 1e-24"}, "in_HSE06": {"coupling_eV_per_u½Å": 0.0031, "coupling_taken_at": "Au_Hf(+2)", "Sommerfeld_factor_at_300_K": 21.0}}, "hole_capture": {"reaction": "Au_Hf(+1) + h⁺ → Au_Hf(+2)", "centre": "repulsive", "energy_released_eV": {"HSE06": 0.26, "DD-r²SCAN": 0.74, "HISS": 0.75}, "barrier_rests_on_an_extended_curve_in": "DD-r²SCAN", "barrier_on_the_curves_eV": {"DD-r²SCAN": 0.04, "HISS": 0.06}, "Marcus's_barrier_eV": {"HSE06": 0.15, "DD-r²SCAN": 0.04, "HISS": 0.06}, "absorbed_light_that_frees_the_carrier_eV": {"HSE06": 1.44, "DD-r²SCAN": 2.0, "HISS": 2.09}, "direct_multiphonon_cross_section_at_300_K_cm²": {"HSE06": 2.1e-20, "DD-r²SCAN": 1.8e-18, "HISS": 9.1e-19}, "its_range_among_the_hybrids_in_decades": 1.9, "in_HSE06": {"coupling_eV_per_u½Å": 0.012, "coupling_taken_at": "Au_Hf(+2)", "Sommerfeld_factor_at_300_K": 0.0014, "coefficient_at_300_K_cm³_per_s": 1.4e-13, "cross_section_cm²": {"150 K": 1.9e-22, "450 K": 1.9e-19}, "its_activation_energy_near_300_K_eV": 0.16}}, "agreement_between_methods": {"the_level_lies": {"in the gap's lower half": "HSE06, DD-r²SCAN and HISS"}, "the_lower_barrier_on_the_curves_is": {"the hole's": "HSE06, DD-r²SCAN and HISS"}, "the_electron's_capture_is": {"inverted": "HSE06, DD-r²SCAN and HISS"}, "the_hole's_capture_is": {"not inverted": "HSE06, DD-r²SCAN and HISS"}, "range_of_λ_among_the_hybrids_as_percent_of_its_mean": 19}, "atoms_in_HSE06": {"orbital_that_takes_the_carrier": "By Löwdin's projections at x = 0.5 and one k-point, which can make like atoms differ, it has 60% on O7 (mostly p), 11% on O8 (mostly p) and 5% on O6 (mostly p), and 4% on the half of the atoms that is furthest from the defect.", "bonds_and_near_distances_that_change_most_Å_from_+2_to_+1": ["Hf2–O7 2.195 → 2.051", "Hf3–O7 2.151 → 2.056", "Hf4–O6 2.542 → 2.450", "Hf1–O7 2.201 → 2.111", "Hf3–O10 2.085 → 2.157", "Hf1–O9 2.008 → 2.080"], "columns": "atom | place at x = 0, in Å from the defect's middle | move to x = 1, in Å | moments at x = 0 and 1, in μB | Bader charges likewise", "nearest_atoms": ["Au1 | 0.00 0.00 0.00 | 0.01 0.01 0.00 | 0.00 0.00 | 1.78 1.78", "O1 | 0.71 -0.79 1.64 | 0.01 0.00 0.00 | 0.00 0.00 | -1.08 -1.08", "O2 | 1.70 0.95 0.03 | 0.01 0.01 0.01 | 0.00 0.00 | -1.09 -1.10", "O3 | -1.05 1.42 0.95 | 0.00 0.00 0.01 | 0.00 0.00 | -1.18 -1.19", "O4 | 0.93 -1.50 -0.95 | 0.06 0.02 0.02 | 0.03 0.00 | -1.11 -1.12", "O5 | -1.57 -1.15 0.59 | 0.01 0.01 0.04 | 0.02 0.00 | -1.18 -1.19", "O6 | -0.76 1.08 -1.59 | 0.04 0.08 0.02 | 0.06 0.00 | -1.18 -1.20", "O7 | -1.44 -1.32 -2.09 | 0.07 -0.01 0.00 | 0.72 0.00 | -0.87 -1.35", "Hf1 | -2.34 -2.75 -0.67 | 0.05 0.06 -0.08 | 0.00 0.00 | 2.77 2.79", "Hf2 | 0.37 -2.26 -2.90 | -0.07 0.04 0.02 | 0.00 0.00 | 2.78 2.77", "Hf3 | -1.90 0.35 -3.36 | 0.03 -0.09 0.07 | 0.00 0.00 | 2.77 2.77", "Hf4 | 0.40 2.93 -2.88 | -0.02 -0.02 0.01 | 0.00 0.00 | 2.76 2.76", "O8 | -3.01 -3.32 -2.59 | -0.09 -0.11 0.02 | 0.10 0.00 | -1.31 -1.35", "O9 | -3.49 -4.23 0.04 | 0.01 0.04 0.01 | 0.00 0.00 | -1.35 -1.36", "O10 | -2.62 0.99 -5.21 | 0.01 -0.03 0.02 | 0.00 0.00 | -1.35 -1.36"]}, "curves_in_HSE06": {"columns": "x | Q in u½Å | the cell's energy in eV above its own minimum, of Au_Hf(+2) | of Au_Hf(+1). Brackets mark a point that the curve leaves out, as one charge's electrons are changing their state there or before it, and a dash one that wasn't obtained.", "points": ["-1.84 | -5.50 | 2.598 | 6.409", "-1.35 | -4.03 | 1.399 | 4.563", "-0.88 | -2.64 | 0.601 | 3.027", "-0.43 | -1.30 | 0.144 | 1.796", "0.00 | 0.00 | 0.000 | 0.894", "0.25 | 0.75 | 0.047 | 0.510", "0.50 | 1.50 | 0.183 | 0.230", "0.75 | 2.25 | 0.393 | 0.058", "1.00 | 2.99 | (0.481) | 0.000", "1.39 | 4.16 | (0.615) | 0.147", "1.78 | 5.34 | (1.054) | 0.611", "2.17 | 6.51 | (1.828) | 1.412", "2.57 | 7.71 | (2.999) | 2.615"]}, "host_crystal": {"primitive_cell_Å": ["5.1136 0.0000 -0.0068", "0.0000 5.1816 0.0000", "-0.8647 0.0000 5.2237"], "supercell_matrix": [[-1, 2, -1], [1, 2, 1], [2, -1, -1]], "nearest_image_Å": 12.4, "means_over_directions_in_r²SCAN": {"optical_permittivity": 4.55, "static_permittivity": 17.6, "mean_longitudinal_optical_phonon_meV": 83}, "masses_of_one_band_and_valley_in_HSE06": {"electron": {"density_of_states": 1.6, "harmonic_mean": 1.3}, "hole": {"density_of_states": 3.1, "harmonic_mean": 2.7}}}, "notes_on_the_results": {"notes_with_values_in_HSE06_unless_they_name_another_method": ["In r²SCAN a carrier spread over the cell on relaxing, so there are no values.", "With no defect, this host traps two holes in HSE06 as an O–O bond, and this level is little deeper than that, if at all. "]}, "run_times": ["HSE06 relaxation and search for lower electronic states in our DFT code, 3 runs (144 atoms): 27 to 33 s each on one H200.", "HSE06 in our DFT code: both charges' relaxations, the points of both curves, and the searches for lower electronic states (144 atoms): 306 s on one H200.", "HSE06 relaxation of the perfect supercell, and band edges in the primitive cell, in our DFT code (144 atoms): 19 s on one H200.", "HSE06 electron–phonon couplings with the band edges in our DFT code (144 atoms): 111 s on one H200.", "DD-r²SCAN in our DFT code: both charges' relaxations, the points of both curves, and the searches for lower electronic states (144 atoms): 304 s on one H200.", "DD-r²SCAN relaxation of the perfect supercell, and band edges in the primitive cell, in our DFT code (144 atoms): 17 s on one H200.", "HISS in our DFT code: both charges' relaxations, the points of both curves, and the searches for lower electronic states (144 atoms): 289 s on one H200.", "HISS relaxation of the perfect supercell, and band edges in the primitive cell, in our DFT code (144 atoms): 49 s on one H200.", "r²SCAN in our DFT code: both charges' relaxations, the points of both curves, and the searches for lower electronic states (144 atoms): 1,783 s on 32 vCPUs (Intel Xeon).", "r²SCAN relaxation of the perfect supercell, and band edges in the primitive cell, in our DFT code (144 atoms): 20 s on 32 vCPUs (AMD EPYC)."]}